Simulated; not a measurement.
{"material": "ErAs on AlN(000-1)", "family": "contacts to nitride semiconductors", "design": {"semiconductor": "AlN", "face": "(000-1)", "contact": "ErAs"}, "name": "ErAs on AlN(000-1)", "semiconductor": "AlN", "semiconductor_face": "(000-1)", "contact": "ErAs", "contact_structure": "rock salt", "contact_space_group": "Fm-3m", "spin": "none, so any magnetic order is left out", "terminating_element": null, "segregated_element": null, "method": "Periodic cells of alternating semiconductor and contact, each with two interfaces and its own orientation of the contact, which takes the strain. The learned potential PET-MAD chose each cell's endings and arrangement. Our DFT code then relaxed all but the semiconductor's middle in r²SCAN (PAW, 480 eV). A barrier joins r²SCAN's Fermi level to the bulk's HSE06 band edges through the electrostatic potential in that middle, with spin–orbit coupling in the valence edge. It is the named face's, and the interface energy is the mean of that face's and the opposite one's. The interface energy is against the bulk semiconductor and the strained contact, whose strain energy is the learned potential's, at the chemical potentials given, which are in the middle of any range that is left free, and against the pure element for any added atoms. That with no reservoir has each cell at the potentials that favour it least, of those that the two crystals allow. A relaxation has settled once its forces are under 0.12 eV/Å and the next step promises under 0.03 eV, or once they are under 0.35 eV/Å and two steps have gained under 0.03 eV.", "check_against_measurements": {"summary": "This method failed its comparison with measurements on such contacts. Against published electron barriers of 13 contacts on GaN and AlN, it was 1.16 eV off (root mean square), though studies of n-type and p-type layers differ by more than that among themselves. Within one study, the difference between two contacts was 1.00 eV off, which is worse than the 0.42 eV of predicting none. AlGaN₂, BN, most compounds and interface energies are unchecked. That comparison came before the search was made to favour stoichiometric faces, and a rerun of most of its cases was still worse than predicting none. The calculated gaps of GaN and AlN are 3.15 and 5.61 eV, against a measured 3.43 (Liu et al., MRS Proceedings) and 6.02 (Physical Review B 82, 075208, 2010). So these values are this method's, and aren't known to be a real contact's.", "properties": {}}, "known_limit": "Where our DFT code holds a lanthanide's 4f shell in the core, it uses pslibrary's PAW files with an added f projector. That projector was set by agreement with VASP, so a repeat in VASP isn't wholly independent.", "notes": ["with one cell, the barrier is that of the arrangement found, and another search could give a different one", "on this polar face the barrier is rough, as the potential's slope in the semiconductor's middle is followed in a straight line to the face", "arsenic's chemical potential is against its layers as r²SCAN relaxed them, which lie much further apart than in grey arsenic", "the 4f electrons of Er are held in the core, as for a trivalent atom", "every interface is clean and at 0 K; the search lets the outer 3 to 4 Å of each crystal mix, which for a reactive metal can take up most or all of the contact, as that may be only 11 Å thick", "the search is short and can miss the lowest arrangement, and the barriers have no image lowering or band bending", "the k-mesh is shifted to leave out the zone's centre, so states at a band's very edge aren't sampled; a negative barrier means that the Fermi level lies in the band, and its size is rough", "VASP supplied the band edges' small steps from the k-mesh to the true extrema, and the spin–orbit shift", "the learned potential was given Y in place of Er", "in choosing the cells, any more or less N than a stoichiometric face has was priced at whichever end of the semiconductor's range of chemical potentials favours it least", "the search could add or remove outer atoms, so the element that meets the contact needn't be the one that usually ends this face"], "electron_barrier_eV": 2.4, "hole_barrier_eV": 3.2, "hse06_band_gap_eV": 5.61, "interface_energy_J_per_m2": 1.67, "interface_energy_with_no_reservoir_J_per_m2": 1.68, "values_are": "means over the cells", "cells_without_a_result": 0, "barrier_standard_error_eV": 0.27, "barrier_standard_error_is": "from the 0.27 eV by which such a contact's cells usually scatter", "chemical_potentials_against_the_elements_eV": {"Al": -1.63, "N": -1.63, "Er": -1.8, "As": -1.8}, "cells": [{"contact_face": "(111)", "contact_strains_percent": [1.1, 1.1], "area_angstrom2": 58.5, "formula": "Al63As16Er16N63", "electron_barrier_eV": 2.4, "hole_barrier_eV": 3.2, "interface_energy_J_per_m2": 1.67, "rough_electron_barrier_at_the_opposite_face_eV": 3.36, "k_mesh": [4, 4, 1], "largest_force_eV_per_angstrom": 0.104, "relaxation_settled": true, "thickest_mixed_layer_angstrom": 0.0, "contact_atoms": 32, "contact_atoms_over_3.6_angstrom_from_the_semiconductors": 24, "structure_from_the_learned_potential": {"lattice_angstrom": [[6.212, 5.38, 0.0], [-7.765, 2.69, 0.0], [-2.311, 1.269, 36.425]], "species": ["Er", "Er", "Er", "Er", "As", "As", "As", "As", "Al", "Al", "Al", "Al", "Al", "Al", "Al", "N", "N", "N", "N", "N", "N", "N", "Al", "Al", "Al", "Al", "Al", "Al", "Al", "N", "N", "N", "N", "N", "N", "N", "Al", "Al", "Al", "Al", "Al", "Al", "Al", "N", "N", "N", "N", "N", "N", "N", "Al", "Al", "Al", "Al", "Al", "Al", "Al", "N", "N", "N", "N", "N", "N", "N", "Al", "Al", "Al", "Al", "Al", "Al", "Al", "N", "N", "N", "N", "N", "N", "N", "Al", "Al", "Al", "Al", "Al", "Al", "Al", "N", "N", "N", "N", "N", "N", "N", "Al", "Al", "Al", "Al", "Al", "Al", "Al", "N", "N", "N", "N", "N", "N", "N", "Al", "Al", "Al", "Al", "Al", "Al", "Al", "N", "N", "N", "N", "N", "N", "N", "Al", "Al", "Al", "Al", "Al", "Al", "Al", "N", "N", "N", "N", "N", "N", "N", "Er", "Er", "Er", "Er", "As", "As", "As", "As", "Er", "Er", "Er", "Er", "As", "As", "As", "As", "Er", "Er", "Er", "Er", "As", "As", "As", "As"], "cartesian_positions_angstrom": [[3.105, 3.586, -14.068], [-0.75, 4.943, -14.038], [-0.002, 0.864, -14.036], [-3.911, 2.258, -14.037], [-1.558, 2.688, -12.665], [-2.374, 6.746, -12.425], [1.549, 5.331, -12.426], [-5.401, 4.057, -12.424], [3.032, 5.383, -10.312], [1.587, 2.626, -10.311], [-3.069, 5.443, -10.311], [-1.553, 2.69, -10.283], [-1.597, 7.993, -10.26], [0.089, 5.381, -10.26], [-4.704, 2.767, -10.258], [0.043, 3.57, -9.716], [-3.113, 3.634, -9.716], [-1.591, 0.867, -9.716], [3.105, 3.588, -9.696], [-6.294, 3.554, -9.612], [-1.485, 6.222, -9.612], [1.565, 6.364, -9.611], [0.015, 3.581, -7.778], [-3.11, 3.602, -7.778], [-1.565, 0.886, -7.778], [3.105, 3.586, -7.768], [-6.237, 3.578, -7.722], [-1.534, 6.26, -7.722], [1.558, 6.302, -7.721], [-1.553, 2.69, -7.212], [1.555, 2.689, -7.177], [3.105, 5.377, -7.178], [-3.107, 5.382, -7.178], [6.19, 5.37, -7.16], [0.019, 5.365, -7.161], [-4.657, 2.713, -7.16], [-4.655, 2.697, -5.26], [-3.107, 5.379, -5.27], [-1.552, 2.689, -5.286], [0.005, 5.373, -5.26], [-0.008, -0.001, -5.26], [1.554, 2.692, -5.27], [3.108, 5.378, -5.27], [-6.215, 3.587, -4.685], [3.106, 3.586, -4.684], [-3.1, 3.587, -4.685], [-1.552, 6.272, -4.685], [-1.557, 0.901, -4.685], [-0.002, 3.58, -4.685], [1.556, 6.278, -4.685], [-6.212, 3.586, -2.781], [3.106, 3.586, -2.781], [-3.106, 3.586, -2.781], [-1.553, 6.276, -2.781], [-1.553, 0.897, -2.781], [0.0, 3.586, -2.781], [1.553, 6.276, -2.781], [-4.659, 2.69, -2.193], [-3.106, 5.38, -2.193], [-1.553, 2.69, -2.193], [0.0, 5.38, -2.193], [0.0, 0.0, -2.193], [1.553, 2.69, -2.193], [3.106, 5.38, -2.193], [-4.659, 2.69, -0.294], [-3.106, 5.38, -0.294], [-1.553, 2.69, -0.294], [0.0, 5.38, -0.294], [0.0, 0.0, -0.294], [1.553, 2.69, -0.294], [3.106, 5.38, -0.294], [-6.212, 3.586, 0.294], [3.106, 3.586, 0.294], [-3.106, 3.586, 0.294], [-1.553, 6.276, 0.294], [-1.553, 0.897, 0.294], [0.0, 3.586, 0.294], [1.553, 6.276, 0.294], [-6.212, 3.586, 2.193], [3.106, 3.586, 2.193], [-3.106, 3.586, 2.193], [-1.553, 6.276, 2.193], [-1.553, 0.897, 2.193], [0.0, 3.586, 2.193], [1.553, 6.276, 2.193], [-4.659, 2.69, 2.781], [-3.106, 5.38, 2.781], [-1.553, 2.69, 2.781], [0.0, 5.38, 2.781], [0.0, 0.0, 2.781], [1.553, 2.69, 2.781], [3.106, 5.38, 2.781], [-4.662, 2.688, 4.675], [-3.108, 5.379, 4.674], [-1.55, 2.688, 4.675], [0.002, 5.382, 4.674], [0.002, 0.004, 4.676], [1.557, 2.686, 4.675], [3.107, 5.38, 4.67], [-6.211, 3.585, 5.295], [3.104, 3.591, 5.28], [-3.108, 3.581, 5.268], [-1.556, 6.279, 5.27], [-1.556, 0.892, 5.282], [0.006, 3.588, 5.271], [1.558, 6.275, 5.283], [-3.11, 3.566, 7.149], [-1.567, 6.29, 7.152], [0.021, 3.594, 7.154], [3.1, 3.592, 7.167], [1.561, 6.277, 7.171], [-1.556, 0.89, 7.171], [-6.211, 3.585, 7.198], [-3.116, 5.36, 7.738], [-1.532, 2.694, 7.74], [-0.011, 5.399, 7.748], [6.198, 5.382, 7.791], [1.564, 2.698, 7.794], [-4.652, 2.675, 7.797], [3.105, 5.377, 7.822], [-3.12, 5.286, 9.591], [-1.463, 2.734, 9.595], [-0.076, 5.443, 9.607], [6.176, 5.386, 9.69], [1.579, 2.703, 9.692], [-4.644, 2.657, 9.694], [3.111, 5.375, 9.724], [-6.213, 3.578, 10.256], [0.043, 3.663, 10.285], [-1.646, 6.27, 10.288], [-3.054, 3.52, 10.298], [-1.56, 0.949, 10.37], [3.145, 3.565, 10.396], [1.524, 6.248, 10.406], [0.923, 4.776, 12.167], [-2.448, 2.148, 12.172], [-3.065, 6.31, 12.198], [-6.2, 3.495, 12.471], [-0.053, 2.594, 13.871], [-0.7, 6.582, 13.887], [-3.859, 4.034, 13.894], [3.141, 5.314, 13.896], [-4.62, 1.725, 15.631], [-0.752, 0.353, 15.63], [-1.533, 4.403, 15.614], [2.331, 3.075, 15.626], [-2.301, 2.161, 17.255], [-6.191, 3.512, 17.254], [0.792, 4.864, 17.248], [-3.096, 6.194, 17.252], [-0.758, 6.644, 18.995], [3.118, 5.303, 18.997], [-3.863, 3.956, 19.002], [0.026, 2.619, 18.996], [-4.654, 1.715, 20.614], [-0.761, 0.372, 20.608], [-1.531, 4.398, 20.614], [2.351, 3.07, 20.614]]}, "structure_relaxed_in_r2scan": {"lattice_angstrom": [[6.212, 5.38, 0.0], [-7.765, 2.69, 0.0], [-2.302, 1.272, 36.142]], "species": ["Er", "Er", "Er", "Er", "As", "As", "As", "As", "Al", "Al", "Al", "Al", "Al", "Al", "Al", "N", "N", "N", "N", "N", "N", "N", "Al", "Al", "Al", "Al", "Al", "Al", "Al", "N", "N", "N", "N", "N", "N", "N", "Al", "Al", "Al", "Al", "Al", "Al", "Al", "N", "N", "N", "N", "N", "N", "N", "Al", "Al", "Al", "Al", "Al", "Al", "Al", "N", "N", "N", "N", "N", "N", "N", "Al", "Al", "Al", "Al", "Al", "Al", "Al", "N", "N", "N", "N", "N", "N", "N", "Al", "Al", "Al", "Al", "Al", "Al", "Al", "N", "N", "N", "N", "N", "N", "N", "Al", "Al", "Al", "Al", "Al", "Al", "Al", "N", "N", "N", "N", "N", "N", "N", "Al", "Al", "Al", "Al", "Al", "Al", "Al", "N", "N", "N", "N", "N", "N", "N", "Al", "Al", "Al", "Al", "Al", "Al", "Al", "N", "N", "N", "N", "N", "N", "N", "Er", "Er", "Er", "Er", "As", "As", "As", "As", "Er", "Er", "Er", "Er", "As", "As", "As", "As", "Er", "Er", "Er", "Er", "As", "As", "As", "As"], "cartesian_positions_angstrom": [[3.084, 3.588, -14.006], [-0.773, 4.942, -13.989], [-0.018, 0.862, -13.985], [-3.915, 2.254, -13.988], [-1.559, 2.695, -12.651], [-2.383, 6.754, -12.416], [1.539, 5.33, -12.42], [-5.395, 4.048, -12.42], [3.03, 5.383, -10.319], [1.589, 2.621, -10.316], [-3.062, 5.445, -10.315], [-1.551, 2.69, -10.273], [-1.603, 7.993, -10.264], [0.093, 5.374, -10.264], [-4.7, 2.772, -10.262], [0.047, 3.564, -9.71], [-3.109, 3.637, -9.71], [-1.594, 0.869, -9.71], [3.106, 3.586, -9.695], [-6.297, 3.551, -9.609], [-1.477, 6.221, -9.61], [1.567, 6.368, -9.61], [0.018, 3.581, -7.792], [-3.109, 3.605, -7.792], [-1.566, 0.883, -7.793], [3.106, 3.587, -7.786], [-6.236, 3.577, -7.736], [-1.531, 6.26, -7.737], [1.558, 6.303, -7.737], [-1.552, 2.69, -7.205], [1.558, 2.689, -7.17], [3.103, 5.377, -7.17], [-3.106, 5.385, -7.17], [6.19, 5.37, -7.154], [0.02, 5.366, -7.154], [-4.656, 2.714, -7.154], [-4.655, 2.698, -5.266], [-3.108, 5.38, -5.277], [-1.552, 2.69, -5.293], [0.006, 5.373, -5.266], [-0.008, -0.001, -5.266], [1.554, 2.692, -5.276], [3.107, 5.378, -5.276], [-6.215, 3.587, -4.675], [3.106, 3.586, -4.674], [-3.1, 3.588, -4.676], [-1.552, 6.273, -4.675], [-1.557, 0.901, -4.676], [-0.001, 3.58, -4.676], [1.555, 6.279, -4.675], [-6.212, 3.586, -2.781], [3.106, 3.586, -2.781], [-3.106, 3.586, -2.781], [-1.553, 6.276, -2.781], [-1.553, 0.897, -2.781], [0.0, 3.586, -2.781], [1.553, 6.276, -2.781], [-4.659, 2.69, -2.193], [-3.106, 5.38, -2.193], [-1.553, 2.69, -2.193], [0.0, 5.38, -2.193], [0.0, 0.0, -2.193], [1.553, 2.69, -2.193], [3.106, 5.38, -2.193], [-4.659, 2.69, -0.294], [-3.106, 5.38, -0.294], [-1.553, 2.69, -0.294], [0.0, 5.38, -0.294], [0.0, 0.0, -0.294], [1.553, 2.69, -0.294], [3.106, 5.38, -0.294], [-6.212, 3.586, 0.294], [3.106, 3.586, 0.294], [-3.106, 3.586, 0.294], [-1.553, 6.276, 0.294], [-1.553, 0.897, 0.294], [0.0, 3.586, 0.294], [1.553, 6.276, 0.294], [-6.212, 3.586, 2.193], [3.106, 3.586, 2.193], [-3.106, 3.586, 2.193], [-1.553, 6.276, 2.193], [-1.553, 0.897, 2.193], [0.0, 3.586, 2.193], [1.553, 6.276, 2.193], [-4.659, 2.69, 2.781], [-3.106, 5.38, 2.781], [-1.553, 2.69, 2.781], [0.0, 5.38, 2.781], [0.0, 0.0, 2.781], [1.553, 2.69, 2.781], [3.106, 5.38, 2.781], [-4.662, 2.688, 4.681], [-3.108, 5.378, 4.682], [-1.55, 2.687, 4.682], [0.002, 5.381, 4.682], [0.001, 0.002, 4.683], [1.556, 2.686, 4.682], [3.106, 5.379, 4.676], [-6.211, 3.585, 5.291], [3.104, 3.59, 5.276], [-3.107, 3.58, 5.266], [-1.556, 6.278, 5.268], [-1.556, 0.892, 5.278], [0.006, 3.587, 5.269], [1.558, 6.274, 5.278], [-3.11, 3.562, 7.16], [-1.567, 6.288, 7.163], [0.023, 3.592, 7.165], [3.099, 3.589, 7.176], [1.561, 6.276, 7.179], [-1.554, 0.887, 7.18], [-6.211, 3.583, 7.208], [-3.118, 5.357, 7.724], [-1.53, 2.69, 7.727], [-0.01, 5.398, 7.734], [6.2, 5.381, 7.784], [1.564, 2.694, 7.788], [-4.654, 2.674, 7.788], [3.106, 5.375, 7.809], [-3.121, 5.277, 9.591], [-1.459, 2.732, 9.597], [-0.08, 5.442, 9.608], [6.173, 5.382, 9.705], [1.577, 2.704, 9.71], [-4.641, 2.651, 9.709], [3.111, 5.372, 9.737], [-6.211, 3.574, 10.256], [0.044, 3.67, 10.262], [-1.654, 6.264, 10.26], [-3.048, 3.511, 10.268], [-1.56, 0.952, 10.347], [3.152, 3.559, 10.369], [1.518, 6.24, 10.376], [0.899, 4.811, 12.162], [-2.414, 2.149, 12.167], [-3.084, 6.29, 12.183], [-6.199, 3.505, 12.464], [-0.041, 2.607, 13.779], [-0.708, 6.592, 13.79], [-3.848, 4.029, 13.795], [3.142, 5.318, 13.801], [-4.632, 1.72, 15.562], [-0.764, 0.364, 15.559], [-1.538, 4.409, 15.542], [2.33, 3.074, 15.559], [-2.302, 2.165, 17.107], [-6.19, 3.517, 17.107], [0.794, 4.866, 17.098], [-3.09, 6.196, 17.105], [-0.766, 6.642, 18.844], [3.113, 5.308, 18.847], [-3.871, 3.961, 18.85], [0.016, 2.617, 18.846], [-4.647, 1.71, 20.404], [-0.756, 0.38, 20.403], [-1.526, 4.408, 20.406], [2.352, 3.071, 20.404]]}}], "run_times": ["structure search with the learned potential PET-MAD (158 atoms): 803 s on 16 vCPUs (AMD EPYC).", "r²SCAN relaxation in our DFT code (158 atoms): 265 s on 16 vCPUs (Intel Xeon).", "r²SCAN single point in our DFT code (158 atoms): 462 s on 16 vCPUs (Intel Xeon)."]}